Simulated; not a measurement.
{"fragment": "SiFI", "formula": "SiFI", "face": "δ-Ni₂Si(100)", "about": "Part of a network of reactions for the thermal atomic layer deposition of Ni2Si on itself. The slab was cut from the crystal at rev-vdW-DF2's lattice (a = 5.016, b = 3.715, c = 7.040 Å), and is 6.9 Å thick, with its lowest 44% of atoms held and Ni outermost. In rev-vdW-DF2 it had the lowest surface energy, by only 1 to 3%, of 57 endings of 9 low-index faces that aren't polar, each in its smallest cell, at chemical potentials midway between those of the film's equilibria with its two neighbouring solids. In rev-vdW-DF2's tests of this slab with Cl, CO and an adatom, a finer k-mesh than the energies' moved an energy of adsorption by up to 0.007 eV (0.5%), a wider cell (where the site was the same) by 0.009 eV (0.7%), and more held layers by 0.07 eV (5.0%), where the percentages are of those energies' mean size. The film is taken to be this form of the crystal, though it may grow in another, or be amorphous.", "method": "Plane-wave PAW DFT. rev-vdW-DF2 made the structures and vibrations, from starts that learned potentials proposed, and r²SCAN+rVV10, optB88-vdW and RPBE are single points on those structures. optB88-vdW is close kin to rev-vdW-DF2, so their agreement shows little, and RPBE has no dispersion, so it binds large fragments too weakly. A star marks what is adsorbed. Each fragment is alone in its cell on a clean face, where a film that grows is crowded and rough. Energies are electronic, with no zero-point energy unless they say so. The slab is Ni48Si24, with its lowest 32 atoms held, in a cell of 1.05 nm² by 22.5 Å, with a dipole correction. Its k-mesh is 2×2 shifted for structures and 3×3 for energies, which are extrapolated from a Gaussian smearing of 0.2 eV. Each energy had a search for lower electronic states. rev-vdW-DF2's also tested for a magnet, and the other methods have spin only where it found one. Free molecules and solids were relaxed in rev-vdW-DF2 too, in cells and meshes of their own, and each method has one cutoff for them and the slab. Atoms count as bonded within 1.22 times the sum of their covalent radii plus 0.1 Å, and hollows of different stacking aren't told apart. Wavenumbers are with the slab held still, so by the reduced mass the stretch of a bond to one of its atoms is too low, by up to about half where that atom is much the lighter.", "search": "The learned potential PET-MAD relaxed 112 starts, which were made by docking it at random sites. It then tried 64 changes to the lowest. Another learned potential relaxed 144 more starts. DFT relaxed 3 of the proposed structures.", "known_errors": ["Against 9 binding energies of H, O and small molecules on Ru, Rh and Ir, derived from measurements, the mean absolute error was 0.33 eV (29% of the mean size) in rev-vdW-DF2, 0.49 (43%) in r²SCAN+rVV10, 0.33 (29%) in optB88-vdW and 0.29 (25%) in RPBE. In rev-vdW-DF2, all of them were too strong. RPBE's error is mostly that of NH₃ and two alkanes, which it binds too weakly or not at all. In rev-vdW-DF2, 7 differences between them of over 0.2 eV (0.61 on average) were 25% off, and 100% had the right sign. So rev-vdW-DF2 missed our pass mark (0.2 eV and 25%, with differences under 50% off and 85% right in sign). Trends between faces are barely tested. No measured case had a halogen, a precursor or a large ligand, or was on Mo or a compound.", "A random 75 early fragments were searched again, about three times as hard and from another seed. In rev-vdW-DF2 that found a state over 0.1 eV lower (3% of a mean formation energy) in 6 of them, by at most 0.8 eV. The larger ones among them had had about 50 to 65 starts on PET-MAD, where later ones have 112."], "first_starts_that_became_something_else_on_PET-MAD": {"SiF* + I*": 43}, "formation_energy_eV": {"reaction": "HF(g) + SiH4(g) + HI(g) → SiFI* + 3 H2(g)", "rev-vdW-DF2": -3.74, "r²SCAN+rVV10": -4.01, "optB88-vdW": -3.64, "RPBE": -2.79, "range": "1.22 eV, 34% of their mean size (0.37 eV without RPBE)", "signs": "agree"}, "in_rev-vdW-DF2": {"bonded": "Si to 3 Ni and 1 Si; I to 2 Ni", "bonds_to_the_slab_Å": {"Si2–Ni(s)": [2.17, 2.23, 2.55], "Si2–Si(s)": [2.88], "I3–Ni(s)": [2.59, 2.6]}, "own_bonds_Å": {"F1–Si2": 1.61, "Si2–I3": 2.99}, "bader_charge_e": 0.23, "bader_charges_e": {"F1": -0.86, "Si2": 1.28, "I3": -0.2}, "work_function_eV": {"clean": 4.95, "with_it": 5.12}, "d_band_centre_of_the_bonded_atoms_when_clean_eV": -1.55, "largest_move_of_a_slab_atom_Å": 0.38, "wavenumbers_cm-1": "38 59 68 119 131 170 213 319 826", "poses_and_their_eV_above_it_on_the_structures_mesh": [["Si to 3 Ni and 1 Si; I to 2 Ni", 0.0], ["Si to 2 Ni and 1 Si; I to 2 Ni", 0.15], ["Si to 2 Ni and 1 Si; I to 1 Ni", 0.39]], "structure_Å": "F1 0.00 0.00 2.43; Si2 0.75 0.66 1.16; I3 0.94 3.50 2.08; Ni(s) 0.40 0.44 -1.36; Si(s) 2.03 2.08 -0.99; Ni(s) -0.27 2.34 0.10; Ni(s) 2.41 -0.12 -0.01; Ni(s) 1.49 4.22 -0.36"}, "run_times": ["a search for a fragment's poses with the learned potential PET-MAD (75 atoms): 436 s on 16 vCPUs (AMD EPYC).", "relaxations with a learned potential, and not DFT (75 atoms): 18 s on one shared H100.", "rev-vdW-DF2 relaxation of a slab, 4 runs (72 to 75 atoms): 23 to 577 s each on 16 vCPUs (AMD EPYC, Intel Xeon).", "rev-vdW-DF2 single point on a slab, with a search for lower electronic states, 3 runs (72 to 75 atoms): 21 to 346 s each on 16 vCPUs (AMD EPYC, Intel Xeon).", "r²SCAN+rVV10 single point on a slab, with a search for lower electronic states, 2 runs (72 to 75 atoms): 89 to 152 s each on 16 vCPUs (AMD EPYC).", "optB88-vdW single point on a slab, with a search for lower electronic states, 2 runs (72 to 75 atoms): 32 to 53 s each on 16 vCPUs (AMD EPYC).", "RPBE single point on a slab, with a search for lower electronic states, 2 runs (72 to 75 atoms): 26 to 40 s each on 16 vCPUs (AMD EPYC).", "rev-vdW-DF2 force constants of an adsorbate by finite differences in the DFT code (75 atoms): 461 s on 16 vCPUs (Intel Xeon)."]}